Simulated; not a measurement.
{"material": "Pd(001) on ZnGa₂O₄(001) (spinel structure)", "family": "metal films on oxides and halides", "design": {"metal": "Pd(001)", "substrate": "ZnGa2O4(001)"}, "interface": "Pd(001) on ZnGa₂O₄(001) (spinel structure)", "metal_structure": "fcc", "model": "A clean film on a clean face, at 0 K. It is strained to a common cell with at least six of its atoms to a layer, and never to a smaller one or a multiple of that, even where the two lattices match, so it usually meets the face at many different sites. The work of adhesion is the work to part them, or twice the metal's surface energy if that is less. The contact angle follows from it by the Young–Dupré equation.", "method": "r²SCAN+rVV10 with PAW at 450 eV, in the DFT code. The learned potential PET-MAD searched for the face's reconstruction and the film's placing, and DFT relaxed the lowest that it found, with the ceramic's lower half held and the film's outer layers rigid. There is no dipole correction. Each material's crystal and surface energy, and an insulator's band edges, were calculated once beforehand, and aren't among this design's timed runs.", "check_against_measurements": {"summary": "The work of adhesion was compared with published wetting, mostly read at second hand (Harding 1970, Ogino 1973, Li 1992, Gladkikh 2015, and others). Nearly all is of liquid drops, whose works were divided by 0.78, the median ratio of the liquids' measured tensions to the calculated surface energies. On 46 pairs, changes were 0.73 J/m² off, against 0.84 for predicting none, but changes of substrate alone were no better than predicting none, and Fe, Co and Ni on silica came out about 1 J/m² too low. So the least change is supported only for a change of metal. A single contact angle, fitted to all pairs, does better, at 0.60. Pairs that reacted in the laboratory were left out, though some are allowed here, such as Ti on MgO. The angle was not scored, and the height and the barrier are unchecked. Three pairs that were found later, on Y₂O₃ and BaTiO₃, were missed by 0.4 to 0.6 J/m², and leave those figures nearly as they are. Only 16 of the listed crystals were compared, so the rest are unchecked, as are films of Sb, Bi and compounds.", "properties": {"work of adhesion": {"bar": "missed, with an error in a change of 0.73 J/m² where at most 0.45 was allowed, and 73% of signs right where 80% were needed", "least_change_taken_as_resolved": "0.8 J/m²"}}, "failed": {"a work of adhesion's change between two substrates": "an error in a change of 0.68 J/m², against a bar of 0.45 and 0.60 for predicting no change"}}, "warnings": ["This face is polar, so half of its outermost plane was moved to the slab's other side. A real one may be compensated otherwise."], "caution": "Some of these results are doubtful; see the notes after them.", "work_of_adhesion_J_per_m2": 1.46, "work_to_part_J_per_m2": 1.46, "work_to_part_before_sides_relax_J_per_m2": 1.86, "work_to_part_by_PET_MAD_J_per_m2": 1.02, "given_back_as_sides_relax_J_per_m2": {"film": 0.06, "ceramic": 0.34}, "contact_angle_degrees": 108, "metal_surface_energy_J_per_m2": 2.1, "ceramic_surface_energy_mean_of_both_faces_J_per_m2": 1.59, "first_layer_above_highest_ceramic_atom_angstrom": 1.54, "first_layer_to_nearest_ceramic_atom": {"Pd–Zn": {"least_angstrom": 2.48, "mean_angstrom": 3.38, "film_atoms": 9, "film_atoms_near_the_least": 4, "near_means_within_angstrom": 0.35}, "Pd–O": {"least_angstrom": 2.19, "mean_angstrom": 2.69, "film_atoms": 9, "film_atoms_near_the_least": 2, "near_means_within_angstrom": 0.35}, "Pd–Ga": {"least_angstrom": 2.59, "mean_angstrom": 3.09, "film_atoms": 9, "film_atoms_near_the_least": 6, "near_means_within_angstrom": 0.35}}, "in_the_top_angstrom_of_a_cell_of_the_bare_face": "1 Zn, 8 O and 4 Ga", "area_angstrom2": 69.0, "film_principal_strains": [0.0062, 0.0062], "angle_as_laid_between_film_shortest_in_plane_bond_and_face_shortest_repeat_degrees": 0.0, "k_mesh": [3, 3, 1], "electron_barrier_with_HSE06_edges_eV": 1.8, "ceramic_HSE06_gap_on_its_mesh_eV": 4.47, "barrier_range_over_the_middle_atoms_eV": 0.63, "barrier_definition": "The bulk's HSE06 conduction edge, lined up on the electrostatic potential at the slab's middle atoms, less the slab's r²SCAN+rVV10 Fermi level. The range is the span of those atoms' line-ups. That span is between single sites of a thin, relaxed slab, and isn't the mean's error. In 173 test designs the innermost atoms alone moved the mean by at most about 0.25 eV.", "bulk_HSE06_and_r2SCAN_edges_seconds_on_16_CPUs": 36, "structure_relaxed_by_PET_MAD": {"cell_angstrom": [[5.874, 5.874, 0.0], [-5.874, 5.874, 0.0], [0.0, 0.0, 25.949]], "elements": ["Zn", "O", "O", "O", "O", "Ga", "Ga", "Ga", "Ga", "O", "O", "O", "O", "Zn", "Zn", "O", "O", "O", "O", "Ga", "Ga", "Ga", "Ga", "O", "O", "O", "O", "Zn", "Zn", "O", "O", "O", "O", "Ga", "Ga", "Ga", "Ga", "O", "O", "O", "O", "Zn", "Zn", "O", "O", "O", "O", "Ga", "Ga", "Ga", "Ga", "O", "O", "O", "O", "Zn", "Pd", "Pd", "Pd", "Pd", "Pd", "Pd", "Pd", "Pd", "Pd", "Pd", "Pd", "Pd", "Pd", "Pd", "Pd", "Pd", "Pd", "Pd", "Pd", "Pd", "Pd", "Pd", "Pd", "Pd", "Pd", "Pd", "Pd", "Pd", "Pd", "Pd", "Pd", "Pd", "Pd", "Pd", "Pd", "Pd"], "positions_angstrom": [[2.903, 7.26, 5.5], [-0.075, 11.529, 5.812], [0.06, 5.662, 5.837], [0.049, 8.982, 5.816], [-0.064, 3.116, 5.792], [-1.425, 10.181, 5.978], [-1.386, 4.456, 6.042], [1.412, 4.307, 5.982], [1.374, 10.328, 6.044], [2.925, 5.505, 5.52], [-2.939, 5.584, 6.001], [2.936, 3.104, 6.032], [-2.947, 3.091, 5.965], [-0.017, 7.323, 6.826], [-0.024, 1.449, 6.78], [1.624, 4.416, 7.949], [-4.261, 4.379, 7.982], [4.241, 4.427, 7.955], [-1.622, 4.367, 7.987], [-2.932, 8.774, 7.93], [2.927, 8.798, 8.084], [-2.933, 5.865, 7.937], [2.926, 5.813, 8.22], [-1.61, 7.318, 8.068], [4.234, 7.297, 8.084], [-4.289, 7.318, 7.998], [1.628, 7.296, 8.074], [-0.0, 10.279, 9.057], [-0.0, 4.405, 9.057], [-2.953, 8.686, 9.974], [2.93, 8.636, 10.051], [-2.951, 6.007, 9.967], [2.926, 5.981, 10.134], [1.454, 1.469, 9.989], [1.461, 7.332, 10.167], [-1.481, 7.337, 10.019], [4.395, 7.334, 10.167], [-0.008, 8.664, 10.161], [-0.011, 2.8, 10.19], [0.007, 6.001, 10.179], [-0.022, 0.14, 10.163], [2.935, 4.33, 11.275], [-2.941, 4.402, 11.145], [-1.357, 7.354, 12.016], [-1.26, 1.435, 12.168], [1.357, 1.468, 12.031], [1.243, 7.331, 12.16], [-0.01, 5.846, 12.14], [5.892, 5.844, 12.124], [0.028, 8.844, 12.115], [-0.038, 2.955, 12.151], [1.28, 4.375, 12.376], [1.313, 10.3, 12.255], [-1.286, 10.243, 12.378], [-1.338, 4.441, 12.313], [-2.911, 6.9, 13.003], [-0.924, 10.605, 14.543], [1.105, 8.661, 14.574], [-2.717, 12.677, 14.488], [-2.782, 8.648, 14.79], [-0.778, 6.666, 14.654], [-4.614, 10.646, 14.519], [1.09, 12.488, 14.677], [3.172, 10.575, 14.483], [-0.7, 14.535, 14.678], [-0.826, 12.516, 16.558], [1.17, 10.556, 16.523], [3.127, 8.645, 16.548], [-2.769, 10.631, 16.583], [-0.779, 8.637, 16.593], [1.203, 6.679, 16.513], [-4.719, 8.629, 16.613], [-2.757, 6.624, 16.58], [-0.773, 4.725, 16.553], [-0.791, 10.581, 18.503], [1.167, 8.624, 18.503], [-2.749, 12.539, 18.503], [-2.749, 8.624, 18.503], [-0.791, 6.666, 18.503], [-4.707, 10.581, 18.503], [1.167, 12.539, 18.503], [3.125, 10.581, 18.503], [-0.791, 14.497, 18.503], [-0.791, 12.539, 20.449], [1.167, 10.581, 20.449], [3.125, 8.624, 20.449], [-2.749, 10.581, 20.449], [-0.791, 8.624, 20.449], [1.167, 6.666, 20.449], [-4.707, 8.624, 20.449], [-2.749, 6.666, 20.449], [-0.791, 4.708, 20.449]]}, "structure_relaxed_by_DFT": {"cell_angstrom": [[5.874, 5.874, 0.0], [-5.874, 5.874, 0.0], [0.0, 0.0, 25.949]], "elements": ["Zn", "O", "O", "O", "O", "Ga", "Ga", "Ga", "Ga", "O", "O", "O", "O", "Zn", "Zn", "O", "O", "O", "O", "Ga", "Ga", "Ga", "Ga", "O", "O", "O", "O", "Zn", "Zn", "O", "O", "O", "O", "Ga", "Ga", "Ga", "Ga", "O", "O", "O", "O", "Zn", "Zn", "O", "O", "O", "O", "Ga", "Ga", "Ga", "Ga", "O", "O", "O", "O", "Zn", "Pd", "Pd", "Pd", "Pd", "Pd", "Pd", "Pd", "Pd", "Pd", "Pd", "Pd", "Pd", "Pd", "Pd", "Pd", "Pd", "Pd", "Pd", "Pd", "Pd", "Pd", "Pd", "Pd", "Pd", "Pd", "Pd", "Pd", "Pd", "Pd", "Pd", "Pd", "Pd", "Pd", "Pd", "Pd", "Pd"], "positions_angstrom": [[2.903, 7.26, 5.5], [-0.075, 11.529, 5.812], [0.06, 5.662, 5.837], [0.049, 8.982, 5.816], [-0.064, 3.116, 5.792], [-1.425, 10.181, 5.978], [-1.386, 4.456, 6.042], [1.412, 4.307, 5.982], [1.374, 10.328, 6.044], [2.925, 5.505, 5.52], [-2.939, 5.584, 6.001], [2.936, 3.104, 6.032], [-2.947, 3.091, 5.965], [-0.017, 7.323, 6.826], [-0.024, 1.449, 6.78], [1.624, 4.416, 7.949], [-4.261, 4.379, 7.982], [4.241, 4.427, 7.955], [-1.622, 4.367, 7.987], [-2.932, 8.774, 7.93], [2.927, 8.798, 8.084], [-2.933, 5.865, 7.937], [2.926, 5.813, 8.22], [-1.61, 7.318, 8.068], [4.234, 7.297, 8.084], [-4.289, 7.318, 7.998], [1.628, 7.296, 8.074], [0.0, 10.279, 9.057], [0.0, 4.405, 9.057], [-2.951, 8.677, 9.958], [2.929, 8.632, 10.04], [-2.95, 6.002, 9.956], [2.928, 5.981, 10.122], [1.454, 1.463, 9.983], [1.461, 7.327, 10.161], [-1.48, 7.331, 10.016], [4.395, 7.328, 10.164], [-0.006, 8.659, 10.145], [-0.015, 2.792, 10.165], [0.007, 5.999, 10.168], [-0.021, 0.135, 10.154], [2.938, 4.324, 11.249], [-2.937, 4.399, 11.13], [-1.358, 7.347, 11.987], [-1.254, 1.434, 12.146], [1.362, 1.462, 11.988], [1.246, 7.326, 12.13], [-0.014, 5.839, 12.135], [5.901, 5.84, 12.12], [0.024, 8.837, 12.1], [-0.028, 2.95, 12.127], [1.28, 4.368, 12.315], [1.314, 10.287, 12.216], [-1.281, 10.239, 12.322], [-1.332, 4.423, 12.263], [-2.915, 6.935, 13.007], [-0.914, 10.662, 14.486], [1.096, 8.693, 14.515], [-2.782, 12.673, 14.421], [-2.772, 8.696, 14.743], [-0.78, 6.689, 14.612], [-4.658, 10.633, 14.469], [1.071, 12.561, 14.65], [3.123, 10.628, 14.425], [-0.78, 14.547, 14.601], [-0.862, 12.556, 16.481], [1.14, 10.6, 16.452], [3.089, 8.674, 16.477], [-2.79, 10.668, 16.51], [-0.789, 8.669, 16.512], [1.178, 6.702, 16.445], [-4.748, 8.668, 16.524], [-2.774, 6.657, 16.499], [-0.803, 4.747, 16.47], [-0.816, 10.612, 18.396], [1.142, 8.654, 18.396], [-2.773, 12.57, 18.396], [-2.773, 8.654, 18.396], [-0.816, 6.696, 18.396], [-4.731, 10.612, 18.396], [1.142, 12.57, 18.396], [3.1, 10.612, 18.396], [-0.816, 14.528, 18.396], [-0.816, 12.57, 20.342], [1.142, 10.612, 20.342], [3.1, 8.654, 20.342], [-2.773, 10.612, 20.342], [-0.816, 8.654, 20.342], [1.142, 6.696, 20.342], [-4.731, 8.654, 20.342], [-2.773, 6.696, 20.342], [-0.816, 4.739, 20.342]]}, "notes_on_the_results": {"warnings": ["The ceramic's top, from which the height is taken, is at its highest Zn, and 0.40 Å above the bare face's. Of the atoms in its outer 1 Å, 1 of 1 Zn has risen by 0.40 Å and 2 of 8 O have sunk by 0.15 to 0.61 Å. The rest have kept their heights within 0.1 Å."]}, "run_times": ["search of a film's placings with PET-MAD (92 atoms): 49 s on 16 vCPUs (AMD EPYC).", "r²SCAN+rVV10 relaxation of a slab, 5 runs (36 to 92 atoms): 40 to 282 s each on 16 vCPUs (AMD EPYC, Intel Xeon).", "r²SCAN+rVV10 levels of a slab (92 atoms): 70 s on 16 vCPUs (Intel Xeon)."]}